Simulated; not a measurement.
{"formula": "LiTa3O8", "space_group": "C2/c", "property": "band gap's change with temperature", "method": {"name": "the non-adiabatic theory of Allen, Heine and Cardona, with r²SCAN's electrons and harmonic phonons from displaced atoms in a supercell", "program": "VASP 6.6.1, with our DFT code for the Born charges and the electronic permittivity; UPET 0.3.1 for the learned potentials; phonopy 4.13.0 to test the phonons; and our own scripts for the force constants, the longest polar waves and Fröhlich's estimate", "known_error": "In our tests on tetrahedral group IV, III–V and II–VI semiconductors, 12 slopes near 300 K were typically 12% off measurement, mostly too gentle, and 15 zero-point shifts 40% off (most against the values in Miglio et al., arXiv:2011.12765), mostly too large in size, but other crystals may err far more: in LiH the method missed nearly all of the gap's measured fall from 0 to 300 K."}, "notes": ["Each shift, and each change of the cell, is from the static crystal, whose atoms are at rest. A band edge's shift is positive upward in energy. The edges' wave vectors are the ground state's, and a real or warm crystal may order its valleys otherwise. Excitons, spin–orbit coupling and the phonons' anharmonicity are left out.", "The phonons were calculated in one supercell, of 96 atoms and with one wave vector for its electrons, and interpolated to a mesh of 10×10×14, with a correction for longer polar waves.", "A broadening of the levels by 20 meV leaves the polar phonons' part of the slope unsure by about 20%, and usually too steep.", "With Ta, spin–orbit coupling can change an edge and its shift.", "Fröhlich's binding, αħω, is what the field of the polar phonons alone would give a carrier at its band edge, and is only for comparison. Its mass is the square of the mean of √m over directions and over the edge's bands, a polar phonon's energy from the edge.", "A band edge's k is in the reciprocal vectors of the cell that is given.", "The remaining notes are on the crystal's structure and ground state.", "In a wide-gap oxide of Ti, V, Nb, Ta, Mo or W, the gap in r²SCAN is typically 0 to 15% below the measured edge of absorption, by our tests."], "caution": "Some of these results are doubtful; see the notes after them.", "structure": {"cell": {"a": 9.429, "b": 11.565, "c": 5.045, "beta": 90.95}, "sites": [["Li", "4e", 0, 0.1571, 0.25], ["Ta", "4e", 0, 0.6692, 0.25], ["Ta", "8f", 0.2406, 0.0868, 0.7463], ["O", "8f", 0.1167, 0.197, 0.6048], ["O", "8f", 0.1166, 0.3219, 0.0754], ["O", "8f", 0.1325, 0.4365, 0.5817], ["O", "8f", 0.1461, 0.0491, 0.0639]], "relaxed_in": "r²SCAN", "starting_structure": "a calculated one from the Materials Project"}, "values": {"slope_at_300_K_meV_per_K": null, "zero_point_shift_meV": null, "shift_at_300_K_meV": null, "change_from_0_to_300_K_meV": null, "band_gap_at_300_K_in_r²SCAN_eV": null, "by_vibrations_at_a_fixed_lattice": {"slope_at_300_K_meV_per_K": -0.6, "zero_point_shift_meV": -521, "shift_at_300_K_meV": -617}, "valence_edge_at_a_fixed_lattice": {"at": "Γ", "slope_at_300_K_meV_per_K": 0.47, "zero_point_shift_meV": 306, "shift_at_300_K_meV": 386}, "conduction_edge_at_a_fixed_lattice": {"at": "a point near k = (0.08, 0, −0.29)", "slope_at_300_K_meV_per_K": -0.12, "zero_point_shift_meV": -216, "shift_at_300_K_meV": -231}, "frohlich_coupling": {"hole": 3.6, "electron": 2.7}, "frohlich_binding_meV": {"hole": 303, "electron": 222}, "frohlich_mass_m_e": {"hole": 2.6, "electron": 1.4}, "mean_electronic_permittivity": 4.7, "mean_static_permittivity": 25.5, "mean_polar_phonon_meV": 83, "mean_phonon_meV": 47, "rms_displacement_along_one_axis_pm": {"Li": {"0 K": 9.8, "300 K": 14.2}, "O": {"0 K": 5.4, "300 K": 7.9}, "Ta": {"0 K": 2.8, "300 K": 6.3}}}, "ground_state": {"method": "r²SCAN", "program": "our DFT code", "energy_above_hull_meV_per_atom": 0, "band_gap_eV": 3.93, "band_gap_with_spin_orbit_eV": 3.9, "magnetic_order": "none"}, "notes_on_the_results": {"notes": ["The crystal distorts, or has imaginary modes at rest or under a slight strain, in the learned potential PET-OMAD, which relaxes the structure in place of DFT.", "The thermal expansion is left out, since in the learned potential PET-MAD, which relaxes the structure in place of DFT, the crystal's phonons, averaged over its pulls and pushes, have an imaginary mode of 65i cm⁻¹.", "It may be unstable, or turn so under a slight strain, but a potential can also invent such a mode.", "Without the expansion there are no totals, and the values at a fixed lattice aren't those of a real crystal.", "Halving that mesh moves the shifts at 0 and 300 K by 4 and 4 meV, and the slope by 0.01 meV/K.", "In VASP's runs for the vibrations, the gap between the wave vectors of the ground state's edges is 3.89 eV before any shift."]}, "run_times": {"this_property": ["Our DFT code, r²SCAN single point (24 atoms, 36 k-points): 7 s on 4 vCPUs (AMD EPYC 9R45).", "Our DFT code, r²SCAN DFPT permittivity and Born charges with their ground state (24 atoms, 36 k-points, further k-points of its own for the field's response): 13 s on 16 vCPUs (AMD EPYC).", "The learned potential PET-OMAD, relaxation, and quasi-harmonic phonons in supercells (24-atom unit cell): 3.7 min on 16 vCPUs (AMD EPYC).", "The learned potential PET-MAD, relaxation, and quasi-harmonic phonons in supercells (24-atom unit cell): 3.9 min on 16 vCPUs (AMD EPYC).", "Our DFT code, r²SCAN single point with band energies, 3 runs (24 atoms, 36 k-points, bands at 10 k-points): 12 to 13 s each on 4 vCPUs (AMD EPYC), summing to 38 s."]}}